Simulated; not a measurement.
{"formula": "Sc2NiPtAs2", "space_group": "Pm", "property": "relaxed structure and formation energy", "method": {"name": "r²SCAN", "program": "dft", "known_error": "On compounds other than oxides and halides in our tests, it missed measured formation enthalpies by 0.06 eV per atom and volumes by 1.6% on average. Its competing phases and elements may have used any of our builds. Put on one zero, their energies agreed within 0.13 meV per atom in nine of ten, but about one magnetic run in fifty ended in another state."}, "notes": ["A learned potential took the relaxation's first steps, and DFT finished it. No distortion of lower symmetry was looked for, except any that an order of spins or orbitals brings, so the crystal may be unstable against one.", "The values with spin–orbit coupling rest on a further run, with no atom moved. All the others leave it out.", "The hull is built from a list of measured and predicted phases of these elements, in the same method. Most of those were relaxed by a learned potential and then loosely by DFT, which in a few left the potential's cell as it was.", "In our tests the cohesive energies of 22 transition metals missed by 0.4 eV per atom on average, and a compound carries its elements' errors in proportion.", "A label such as Sc1 counts that element's sites, in the structure's order.", "Our list of phases has no other structure of this formula, so none was compared.", "With spin–orbit coupling a gap in r²SCAN is usually too narrow, so it needn't be nearer the real one than the gap without."], "caution": "Some of these results are doubtful; see the notes after them.", "values": {"formation_energy_eV_per_atom": -1.147, "energy_above_hull_meV_per_atom": 39, "cohesive_energy_eV_per_atom": 5.17, "band_gap_eV": 0.36, "gap_is_direct": false, "least_direct_gap_eV": 0.56, "density_g_per_cm3": 7.7, "volume_Å3_per_atom": 17.75, "magnetic_order": "none", "formation_energy_with_spin_orbit_eV_per_atom": -1.14, "band_gap_with_spin_orbit_eV": 0.26, "least_direct_gap_with_spin_orbit_eV": 0.46, "dimensions_of_bonding": 3, "is_polar": true, "nearest_neighbours_Å": {"Ni–As": 2.47, "Sc–Ni": 2.52, "Pt–As": 2.6}, "neighbours": {"Sc1": "4 Ni (1 at 2.53 and 3 at 2.56 Å) and 6 As (1 at 2.89 and 5 at 2.92 Å)", "Sc2, Sc5 and Sc8": "2 Ni at 2.53 to 2.55 Å, 2 Pt at 2.63 to 2.66 Å and 6 As at 2.84 to 3.20 Å", "Sc3, Sc4 and Sc6": "1 Ni at 2.52 to 2.53 Å, 3 Pt at 2.62 to 2.65 Å and 6 As at 2.91 to 3.16 Å", "Sc7": "3 Ni (2 at 2.56 and 1 at 2.57 Å), 1 Pt at 2.61 Å and 6 As at 2.89 to 3.06 Å", "Ni1, Ni2, Ni3 and Ni4": "4 As at 2.47 to 2.59 Å and 4 Sc at 2.52 to 2.57 Å [NiAs₄ tetrahedron]", "Pt1, Pt2, Pt3 and Pt4": "4 As at 2.60 to 2.68 Å and 4 Sc at 2.61 to 2.66 Å [PtAs₄ tetrahedron, angles 106 to 112°]", "As1": "1 Ni at 2.53 Å, 3 Pt (2 at 2.62 and 1 at 2.63 Å) and 6 Sc at 2.91 to 3.12 Å", "As2 and As8": "3 Ni at 2.56 to 2.59 Å, 1 Pt at 2.68 Å and 6 Sc at 2.89 to 3.00 Å", "As3, As4 and As6": "2 Ni at 2.47 to 2.54 Å, 2 Pt at 2.63 to 2.64 Å and 6 Sc at 2.84 to 3.20 Å", "As5": "3 Ni (1 at 2.48 and 2 at 2.55 Å), 1 Pt at 2.65 Å and 6 Sc at 2.86 to 3.06 Å", "As7": "4 Pt (3 at 2.60 and 1 at 2.63 Å) and 6 Sc (2 at 3.03, 2 at 3.05 and 2 at 3.08 Å)"}, "lowest_mixture_of_other_formulas": [{"formula": "ScAs", "space_group": "Fm-3m", "share_of_atoms": 0.486, "formation_energy_eV_per_atom": -1.593, "structure_is_from": "the Materials Project"}, {"formula": "ScPt3", "space_group": "Pm-3m", "share_of_atoms": 0.222, "formation_energy_eV_per_atom": -1.119, "structure_is_from": "the Materials Project"}, {"formula": "ScNi4As2", "space_group": "P4_2/mnm", "share_of_atoms": 0.146, "formation_energy_eV_per_atom": -0.608, "structure_is_from": "the Materials Project"}, {"formula": "Sc2Ni12As7", "space_group": "P-6", "share_of_atoms": 0.146, "formation_energy_eV_per_atom": -0.513, "structure_is_by_analogy": true}], "energy_above_that_mixture_meV_per_atom": 39}, "structure": {"cell": {"a": 7.333, "b": 4.211, "c": 13.994, "beta": 99.66}, "sites": [["Sc", "1a", 0, 0, 0], ["Sc", "1a", 0.2401, 0, 0.7505], ["Sc", "1a", 0.4878, 0, 0.503], ["Sc", "1a", 0.7451, 0, 0.2421], ["Sc", "1b", 0.0061, 0.5, 0.5051], ["Sc", "1b", 0.2435, 0.5, 0.2416], ["Sc", "1b", 0.502, 0.5, 0.0046], ["Sc", "1b", 0.7619, 0.5, 0.7574], ["Ni", "1a", 0.1833, 0, 0.566], ["Ni", "1a", 0.6879, 0, 0.0595], ["Ni", "1a", 0.9393, 0, 0.8168], ["Ni", "1b", 0.1847, 0.5, 0.0588], ["Pt", "1a", 0.4331, 0, 0.3107], ["Pt", "1b", 0.4378, 0.5, 0.8151], ["Pt", "1b", 0.6862, 0.5, 0.5664], ["Pt", "1b", 0.9346, 0.5, 0.3122], ["As", "1a", 0.1233, 0, 0.3823], ["As", "1a", 0.3699, 0, 0.1166], ["As", "1a", 0.6378, 0, 0.8803], ["As", "1a", 0.885, 0, 0.6328], ["As", "1b", 0.1173, 0.5, 0.8791], ["As", "1b", 0.3616, 0.5, 0.6248], ["As", "1b", 0.622, 0.5, 0.3759], ["As", "1b", 0.8724, 0.5, 0.1176]], "relaxed_in": "r²SCAN", "before_relaxation": {"source": "a calculated one from the Open Quantum Materials Database", "space_group": "Pm", "cell": {"a": 7.381, "b": 4.24, "c": 14.086, "beta": 99.65}, "sites": [["Sc", "1a", 0, 0, 0], ["Sc", "1a", 0.2406, 0, 0.7504], ["Sc", "1a", 0.4903, 0, 0.5028], ["Sc", "1a", 0.7471, 0, 0.2422], ["Sc", "1b", 0.0083, 0.5, 0.5049], ["Sc", "1b", 0.2455, 0.5, 0.2417], ["Sc", "1b", 0.502, 0.5, 0.0046], ["Sc", "1b", 0.7619, 0.5, 0.7573], ["Ni", "1a", 0.1855, 0, 0.5659], ["Ni", "1a", 0.688, 0, 0.0595], ["Ni", "1a", 0.9394, 0, 0.8167], ["Ni", "1b", 0.1846, 0.5, 0.0588], ["Pt", "1a", 0.4353, 0, 0.3107], ["Pt", "1b", 0.4378, 0.5, 0.8151], ["Pt", "1b", 0.6884, 0.5, 0.5664], ["Pt", "1b", 0.9368, 0.5, 0.3121], ["As", "1a", 0.1256, 0, 0.382], ["As", "1a", 0.3705, 0, 0.1168], ["As", "1a", 0.6376, 0, 0.8801], ["As", "1a", 0.8863, 0, 0.6326], ["As", "1b", 0.1174, 0.5, 0.8789], ["As", "1b", 0.3637, 0.5, 0.6247], ["As", "1b", 0.6242, 0.5, 0.3759], ["As", "1b", 0.8729, 0.5, 0.1177]]}}, "notes_on_the_results": {"notes": ["With a gap as narrow as this crystal's, r²SCAN can put the wrong valley lowest, as it does in Ge.", "Through its 6 As, each Sc shares faces with 1 to 4 Ni and 0 to 3 Pt, edges with 12 Sc, and corners with 6 Sc (Sc–As–Sc 176 to 180°), 2 to 8 Ni and 4 to 10 Pt. Through its 4 As, each Ni shares faces with 4 Sc, and corners with 12 Sc, 3 to 8 Ni (Ni–As–Ni 110 to 112°) and 4 to 9 Pt. Through its 4 As, each Pt shares faces with 4 Sc, and corners with 12 Sc, 4 to 9 Ni and 3 to 8 Pt (Pt–As–Pt 105 to 110°).", "The formation energy is relative to hcp Sc (ferromagnetic in r²SCAN, unlike the real metal; the moments lower that metal by about 40 meV per Sc atom), ferromagnetic fcc Ni, fcc Pt and black As (not its usual form).", "No moments survive from a start with parallel spins.", "The band gap is indirect, from Γ to the zone-boundary point k = (0.5, 0.5, −0.5). The least direct gap lies at Γ. Here k is in the reciprocal axes of the conventional cell.", "Its band edges weren't searched for again with spin–orbit coupling, so its gap with that may be too wide.", "In r²SCAN, a gap as narrow as this crystal's is often half the real one, or less."]}, "run_times": {"relaxation_and_ground_state": ["The learned potential PET-OMat, first guess at the structure, which DFT may not use (24 atoms): 13 s on 4 vCPUs (AMD EPYC).", "r²SCAN single point, 3 runs (24 atoms): from 78 s (30 k-points, light settings) to 2.2 min (24 k-points, spin-polarised) on 4 vCPUs (Intel Xeon), summing to 5.3 min.", "r²SCAN single point, 3 runs (24 atoms): from 25 s (30 k-points, spin-polarised, light settings) to 41 s (96 k-points) on 16 vCPUs (Intel Xeon), summing to 1.7 min.", "r²SCAN relaxation (24 atoms, 40 k-points, 4 steps): 51 s on 16 vCPUs (Intel Xeon).", "r²SCAN single point with band energies, 2 runs (24 atoms, 60 k-points): 42 s (bands at 20 k-points) and 2.2 min (bands at 111 k-points) on 16 vCPUs (Intel Xeon).", "r²SCAN+SOC single point with band energies (24 atoms, 30 k-points, bands at 12 k-points): 1.9 min on 16 vCPUs (Intel Xeon).", "Together these used 2.3 vCPU-hours."]}}